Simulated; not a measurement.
{"formula": "Cu", "space_group": "Im-3m", "property": "relaxed structure and formation energy", "method": {"name": "r²SCAN", "program": "dft", "known_error": "On elements in our tests, it missed measured volumes by 1.5% on average. Its competing phases and elements may have used any of our builds. Put on one zero, their energies agreed within 0.13 meV per atom in nine of ten, but about one magnetic run in fifty ended in another state."}, "notes": ["A learned potential took the relaxation's first steps, and DFT finished it. No distortion of lower symmetry was looked for, except any that an order of spins or orbitals brings, so the crystal may be unstable against one.", "The hull is built from a list of measured and predicted phases of these elements, in the same method. Most of those were relaxed by a learned potential and then loosely by DFT, which in a few left the potential's cell as it was.", "In our tests the cohesive energies of 22 transition metals missed by 0.4 eV per atom on average, and a compound carries its elements' errors in proportion.", "The states at the Fermi level are averaged over about 0.1 eV.", "The formation energy is relative to fcc Cu."], "caution": "Some of these results are doubtful; see the notes after them.", "structure": {"cell": {"a": 2.842}, "sites": [["Cu", "2a", 0, 0, 0]], "relaxed_in": "r²SCAN", "before_relaxation": {"source": "a calculated one from the Open Quantum Materials Database", "space_group": "Im-3m", "cell": {"a": 2.867}, "sites": [["Cu", "2a", 0, 0, 0]]}}, "values": {"formation_energy_eV_per_atom": 0.035, "energy_above_hull_meV_per_atom": 35, "cohesive_energy_eV_per_atom": 3.86, "band_gap_eV": 0.0, "states_at_fermi_level_per_eV_per_atom": 0.3, "unenhanced_sommerfeld_coefficient_mJ_per_K2_per_mol_of_atoms": 0.7, "density_g_per_cm3": 9.19, "volume_Å3_per_atom": 11.48, "magnetic_order": "none", "dimensions_of_bonding": 3, "is_polar": false, "nearest_neighbours_Å": {"Cu–Cu": 2.46}, "neighbours": {"Cu": "14 Cu (8 at 2.46 and 6 at 2.84 Å)"}}, "measured": ["Measured on Cu (fcc, Fm-3m): Sommerfeld coefficient 0.695 mJ/(K²·mol of atoms).", "Measured on Cu (Fm-3m): Sommerfeld coefficient 0.7 mJ/(K²·mol of atoms) (ac calorimetry).", "Measured on Cu (fcc, Fm-3m): Sommerfeld coefficient 0.691 mJ/(K²·mol of atoms).", "Measured on Cu (phase not stated): band gap 0 eV (a metal, no gap).", "Measured on Cu (Fm-3m): band gap 0 eV (a metal, no gap).", "Measured on Cu (Fm-3m): cohesive energy 3.5 eV per atom (0 K).", "Measured on Cu (fcc, Fm-3m): cohesive energy 337.4 kJ/mol (heat of sublimation).", "Measured on Cu (Fm-3m): cohesive energy 3.51 eV per atom (with the zero-point energy taken out).", "Measured on Cu (Fm-3m): density 8.93 g/cm³ (wire).", "Measured on Cu (fcc, Fm-3m): density 8.9 g/cm³.", "Measured on Cu (ccp, Fm-3m): density 8.94 g/cm³ (293 K).", "Measured on Cu (Fm-3m): volume 11.49 Å³/atom (180 K, diffraction).", "Measured on Cu (Fm-3m): volume 11.81 Å³/atom (diffraction)."], "notes_on_the_results": {"notes": ["In a separate calculation of its elastic constants at 0 K, a strain lowered the structure's energy, so it came out mechanically unstable. These values are for it undistorted.", "Another structure of this formula, a measured one (COD 9013014) in space group Fm-3m, lies 35 meV per atom below the crystal. That structure has a formation energy of 0.000 eV per atom and 11.5 Å³ per atom, and is listed with 1 atom in its primitive cell. On its own mesh of k-points, that structure's gap is zero in r²SCAN.", "No lower state came from starting with parallel spins."]}, "run_times": {"relaxation_and_ground_state": ["The learned potential PET-MAD, first guess at the structure, which DFT may not use (1 atom): 10 s on 4 vCPUs (AMD EPYC).", "r²SCAN single point, 3 runs (1 atom): from 5 s (17×17×17 k-mesh, light settings) to 9 s (9×9×9 k-mesh, spin-polarised) on 4 vCPUs (Intel Xeon), summing to 20 s.", "r²SCAN relaxation, 2 runs (1 atom, 4 steps): 11 s (20×20×20 k-mesh) and 14 s (27×27×27 k-mesh) on 4 vCPUs (Intel Xeon).", "r²SCAN single point with band energies (1 atom, 16×16×16 k-mesh, bands at 572 k-points): 10 s on 4 vCPUs (Intel Xeon).", "Together these used 4.3 vCPU-minutes."]}}